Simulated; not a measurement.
{"formula": "Ca4Al6O12(SO4)", "space_group": "I-4", "property": "relaxed structure and formation energy", "method": {"name": "r²SCAN", "program": "dft", "known_error": "On oxides and halides in our tests, it missed measured formation enthalpies by 0.07 eV per atom and volumes by 1% on average. Its competing phases and elements may have used any of our builds. Put on one zero, their energies agreed within 0.13 meV per atom in nine of ten, but about one magnetic run in fifty ended in another state."}, "notes": ["The hull is built from a list of measured and predicted phases of these elements, in the same method. Most of those were relaxed by a learned potential and then loosely by DFT, which in a few left the potential's cell as it was.", "A label such as Al1 counts that element's sites, in the structure's order.", "The formation energy is relative to fcc Ca, fcc Al, orthorhombic S₈ and O₂ molecules.", "The relaxed crystal is itself among the listed phases, one from the Materials Project.", "The gap in r²SCAN is typically 20 to 30% too narrow, by our tests."], "caution": "Some of these results are doubtful; see the notes after them.", "values": {"formation_energy_eV_per_atom": -3.101, "energy_above_hull_meV_per_atom": 18, "cohesive_energy_eV_per_atom": 6.0, "band_gap_eV": 5.13, "gap_is_direct": true, "least_direct_gap_eV": 5.13, "density_g_per_cm3": 2.55, "volume_Å3_per_atom": 14.69, "magnetic_order": "none", "dimensions_of_bonding": 3, "is_polar": false, "nearest_neighbours_Å": {"S–O": 1.48, "Al–O": 1.73, "Ca–O": 2.29}, "neighbours": {"Ca": "6 O (4 at 2.29 to 2.33, 1 at 2.64 and 1 at 3.00 Å) [1 more O at 3.33 Å]", "Al1 and Al3": "4 O at 1.73 to 1.75 Å [AlO₄ tetrahedron, angles 101 to 119°]", "Al2": "4 O at 1.76 Å [AlO₄ tetrahedron, angles 105 to 118°]", "S": "4 O at 1.48 Å", "O1": "1 S at 1.48 Å and 1 Ca at 2.29 Å", "O2": "2 Al at 1.73 and 1.75 Å (143° apart) and 2 Ca at 2.33 and 2.64 Å", "O3": "2 Al at 1.75 and 1.76 Å (135° apart) and 1 Ca at 2.31 Å", "O4": "2 Al at 1.74 and 1.75 Å (140° apart) and 2 Ca at 2.33 and 3.00 Å"}, "shortest_distances_of_other_pairs_Å": {"Ca–Al": 3.13, "Al–Al": 3.25}, "lowest_mixture_of_other_formulas": [{"formula": "CaAl2O4", "space_group": "P2_1/m", "share_of_atoms": 0.778, "formation_energy_eV_per_atom": -3.327, "structure_is_from": "the Materials Project"}, {"formula": "CaSO4", "space_group": "Cmcm", "share_of_atoms": 0.222, "formation_energy_eV_per_atom": -2.392, "structure_is_from": "the Materials Project"}], "energy_above_that_mixture_meV_per_atom": 18}, "measured": ["Measured on Ca4Al6(SO4)O12 (ye'elimite, I4132): density 2.61 g/cm³ (measured specific gravity).", "Measured on Ca4Al6(SO4)O12 (ye'elimite, I4132): density 2.61 g/cm³ (from unit cell, X-ray).", "Measured on Ca4Al6O12(SO4) (mainly orthorhombic ye'elimite with minor cubic polymorph, Pcc2): formation enthalpy -8524 kJ/mol (powder, 298.15 K).", "Measured on Ca4Al6O12(SO4) (mainly orthorhombic ye'elimite with minor cubic polymorph, Pcc2): formation enthalpy -8524 kJ/mol, or -3.272 eV/atom (powder, 298.15 K).", "Measured on Ca4Al6SO16 (I23): volume 14.37 Å³/atom (diffraction)."], "structure": {"cell": {"a": 9.232, "c": 9.31}, "sites": [["Ca", "8g", 0.2032, 0.2689, 0.0317], ["Al", "2a", 0, 0, 0], ["Al", "2b", 0, 0, 0.5], ["Al", "8g", 0.0131, 0.2489, 0.7458], ["S", "2c", 0, 0.5, 0.25], ["O", "8g", 0.0156, 0.3697, 0.1585], ["O", "8g", 0.0283, 0.841, 0.9057], ["O", "8g", 0.0701, 0.1474, 0.5978], ["O", "8g", 0.1477, 0.663, 0.7008]], "relaxed_in": "r²SCAN", "before_relaxation": {"source": "a calculated one from the Alexandria database", "space_group": "I-4", "cell": {"a": 9.32, "c": 9.398}, "sites": [["Ca", "8g", 0.2032, 0.2716, 0.0327], ["Al", "2a", 0, 0, 0], ["Al", "2b", 0, 0, 0.5], ["Al", "8g", 0.0114, 0.2492, 0.7463], ["S", "2c", 0, 0.5, 0.25], ["O", "8g", 0.0169, 0.3702, 0.1588], ["O", "8g", 0.0323, 0.8419, 0.9049], ["O", "8g", 0.0683, 0.1485, 0.5974], ["O", "8g", 0.1482, 0.6615, 0.6994]]}}, "notes_on_the_results": {"notes": ["A learned potential took the relaxation's first steps, and DFT finished it. Its relaxation looked for no distortion of lower symmetry, except any that an order of spins or orbitals brings. A separate calculation of its harmonic phonons, in the same method, gave an imaginary mode. That may mean that the crystal would distort at 0 K. These values are for the structure as given.", "Through its 6 O, Ca shares edges with 4 Al, and corners with 4 Ca (Ca–O–Ca 126°), 2 Al and 1 S. Through its 4 O, Al1 shares edges with 4 Ca, and corners with 4 Al (Al–O–Al 143°). Through its 4 O, Al2 shares corners with 4 Ca and 4 Al (Al–O–Al 135°). Through its 4 O, Al3 shares edges with 3 Ca, and corners with 1 Ca and 4 Al (Al–O–Al 135 to 143°). Through its 4 O, S shares corners with 4 Ca.", "Another structure of this formula, one from the Materials Project in space group Aem2, lies 8 meV per atom below the crystal. That structure has a formation energy of −3.109 eV per atom and 14.3 Å³ per atom, and is listed with 108 atoms in its primitive cell. On its own mesh of k-points, that structure's gap is 5.1 eV in r²SCAN.", "No moments survive from a start with parallel spins.", "The band gap is direct, at Γ."]}, "run_times": {"relaxation_and_ground_state": ["The learned potential PET-MAD, first guess at the structure, which DFT may not use (27 atoms): 16 s on 4 vCPUs (AMD EPYC).", "r²SCAN single point (27 atoms, 3×3×3 k-mesh, spin-polarised): 26 s on 4 vCPUs (AMD EPYC).", "r²SCAN single point (27 atoms, 96 k-points): 12 s on 16 vCPUs (AMD EPYC).", "r²SCAN relaxation (27 atoms, 3×3×3 k-mesh, 4 steps): 13 s on 16 vCPUs (AMD EPYC).", "r²SCAN single point with band energies (27 atoms, 3×3×3 k-mesh, bands at 44 k-points): 13 s on 16 vCPUs (AMD EPYC).", "r²SCAN single point with band energies (27 atoms, 3×3×3 k-mesh, bands at 3 k-points): 14 s on 4 vCPUs (AMD EPYC).", "Together these used 14 vCPU-minutes."]}}